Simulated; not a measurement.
{"molecule": "Nb(NtBu)F2", "what": "The cross section and rate for the ionisation of (tert-butylimido)difluoroniobium by electrons, with its polarisability, in the gas", "formula": "C4H9F2NNb", "ligands": {"NtBu": "tert-butylimido"}, "about": "Each species is calculated as one molecule in vacuum, in its lowest form found. Molecules are chosen to fill series, and some have never been made.", "series": ["The ions of M(NtBu)F2, in the gas", "The ions of Nb(NtBu)X2, in the gas", "The ions of Nb(NtBu)Fₙ, in the gas"], "method": {"structure": "The lowest form found of the neutral, a doublet, from starts that the learned potential OrbMol-v2 proposed. It was relaxed in ωB97X-D3(BJ), in PySCF.", "cross_section": "The binary-encounter-Bethe (BEB) model of Kim and Rudd (Phys. Rev. A 50, 3954), a formula with no fitted constant, on the binding and kinetic energies of Hartree–Fock orbitals from PySCF 2.15.1. Those are in def2-TZVP. The level with the largest share (98%) of the orbital that ωB97X-D3(BJ)'s ion lacks is moved to ωB97M-V's vertical ionisation energy, as is any that lies above that, and the others keep Hartree–Fock's energies, which are often too deep. The rates depend strongly on those levels, so they're rougher than the peak. It's the total over all the ions that a collision gives, but leaves out excitation followed by autoionisation. Orbitals of like energies are listed together. Atoms beyond Ne have that basis uncontracted, and SBKJC core potentials, after Huo and Kim (Chem. Phys. Lett. 319, 576). Ionisation from those cores is left out.", "on_G₀W₀'s_levels": "The same sum, on ωB97X-D3(BJ)'s orbitals in that basis, with their binding energies from PySCF's G₀W₀ (density-fitted, by analytic continuation), and with no level moved. Each estimates a band of the photoelectron spectrum, without spin–orbit coupling, though beyond about 20 eV a real band often breaks up into satellites. Levels that DFT puts deeper than 40 eV only keep DFT's energies, and are marked so. A level's make-up is Löwdin's, in the free atoms' orbitals. Each spin has levels of its own, which only roughly stand for the ion's multiplets.", "dipole_and_polarisability": "ωB97M-V without its VV10 term, in PySCF, with all electrons in x2c-TZVPPall and diffuse functions. The polarisability is the electronic part alone, from the dipole in small static fields."}, "checks_against_measurements": ["On 1 measured peak cross section of a transition metal's compound, BEB on Hartree–Fock's levels is off by 0.30 Å² (2.0%), but that is too few to judge. BEB on G₀W₀'s levels is off by 9.7%.", "The rates, and the cross sections away from the peak, aren't checked.", "On 23 measured first photoelectron bands of transition metals' compounds (mostly closed shells), G₀W₀ is off by a mean of 0.25 eV (2.6%) and at most 0.7 eV, which passes the limit of 5% that was set beforehand. Their deeper levels aren't checked.", "On 16 measured polarisabilities (of hydrides, halides, three metallocenes and OsO4), ωB97M-V is off by a mean of 0.31 Å³ (3.6%), which passes the limit of 6% that was set beforehand, as do its trends. It had no case like this one, so this counts as unchecked."], "vertical_ionisation_energy_eV": {"ωB97M-V": 8.04, "PBE0-D3(BJ)": 8.03, "r²SCAN-D4": 7.97, "B2GP-PLYP-D3(BJ)": 7.94}, "Hartree–Fock_orbitals_[binding_eV,kinetic_eV,electrons]": [[9.7, 38.1, 1, "moved to the ionisation energy"], [10.4, 42.8, 2], [11.1, 45.8, 1], [11.7, 42.8, 1], [13.3, 33.5, 2], [13.6, 33.9, 2], [13.8, 42.1, 2], [14.1, 28.4, 2], [15.1, 27.4, 4], [16.6, 29.3, 1], [16.6, 33.0, 2], [16.6, 64.1, 3], [16.6, 83.8, 2], [16.8, 74.7, 2], [16.9, 41.5, 1], [17.1, 78.3, 1], [17.4, 49.1, 2], [17.7, 75.3, 2], [18.1, 79.7, 2], [20.1, 42.7, 2], [25.6, 34.8, 4], [26.2, 47.9, 1], [27.3, 47.6, 1], [31.3, 40.9, 1], [32.0, 45.1, 1], [40.4, 103.5, 2], [41.4, 104.5, 2], [45.6, 47.0, 1], [47.5, 46.0, 1], [47.9, 50.8, 1], [48.9, 46.5, 3], [76.1, 31.0, 1], [77.7, 30.8, 1], [305.8, 435.9, 8], [423.3, 601.9, 2], [714.4, 1013.4, 4]], "BEB_cross_section_Å²": {"10 eV": 0.198, "12 eV": 0.593, "15 eV": 1.68, "20 eV": 5.05, "30 eV": 10.7, "50 eV": 15.9, "70 eV": 17.4, "100 eV": 17.5, "200 eV": 14.6, "500 eV": 8.91, "1000 eV": 5.49}, "its_peak": {"eV": 86, "Å²": 17.7}, "BEB_rate_coefficient_for_Maxwellian_electrons_m³_per_s": {"kT = 2 eV": {"value": 3.7e-16, "with_the_methods'_highest_and_lowest_ionisation_energies": [3.7e-16, 3.8e-16]}, "kT = 3 eV": {"value": 2.8e-15, "with_the_methods'_highest_and_lowest_ionisation_energies": [2.8e-15, 2.8e-15]}, "kT = 5 eV": {"value": 1.9e-14, "with_the_methods'_highest_and_lowest_ionisation_energies": [1.9e-14, 1.9e-14]}, "kT = 10 eV": {"value": 1.1e-13, "with_the_methods'_highest_and_lowest_ionisation_energies": [1.1e-13, 1.1e-13]}}, "on_G₀W₀'s_levels": {"G₀W₀_levels_[binding_eV,kinetic_eV,electrons,make-up]": [[8.2, 36.3, 1, "66% Nb 4d, 24% Nb 5s"], [9.7, 49.2, 2, "56% N 2p"], [10.2, 43.3, 2, "45% N 2p, 28% Nb 4d"], [12.5, 34.3, 4, "62% C 2p, 27% H 1s"], [12.6, 46.2, 2, "38% C 2p, 26% N 2p"], [13.3, 29.2, 2, "57% C 2p, 41% H 1s"], [14.1, 29.2, 4, "57% C 2p, 34% H 1s"], [14.3, 85.6, 2, "98% F 2p"], [14.5, 76.6, 4, "86% F 2p"], [14.8, 77.3, 2, "88% F 2p"], [15.3, 58.8, 2, "50% F 2p, 28% C 2p"], [15.4, 28.0, 2, "64% C 2p, 23% H 1s"], [15.6, 50.1, 1, "36% F 2p, 33% C 2p"], [15.7, 45.5, 3, "36% C 2p, 23% F 2p"], [15.7, 68.8, 2, "66% F 2p"], [17.9, 43.3, 2, "28% C 2p, 21% H 1s"], [22.5, 35.6, 4, "47% C 2s, 32% H 1s"], [23.0, 48.5, 2, "32% N 2s, 24% C 2s"], [26.9, 42.9, 2, "47% C 2s, 22% N 2s"], [34.8, 107.9, 2, "89% F 2s"], [35.5, 106.6, 2, "88% F 2s"], [41.8, 46.3, 1, "99% Nb 4p", "DFT's"], [43.1, 45.8, 5, "93% Nb 4p", "DFT's"], [67.9, 31.0, 2, "96% Nb 4s", "DFT's"], [279.8, 435.5, 8, "99% C 1s", "DFT's"], [392.0, 601.3, 2, "100% N 1s", "DFT's"], [673.1, 1012.9, 4, "100% F 1s", "DFT's"]], "BEB_cross_section_Å²": {"10 eV": 0.214, "12 eV": 0.816, "15 eV": 2.47, "20 eV": 6.89, "30 eV": 13.3, "50 eV": 18.9, "70 eV": 20.4, "100 eV": 20.3, "200 eV": 16.7, "500 eV": 10.1, "1000 eV": 6.18}, "its_peak": {"eV": 81, "Å²": 20.5}, "BEB_rate_coefficient_for_Maxwellian_electrons_m³_per_s": {"kT = 2 eV": 4.9e-16, "kT = 3 eV": 3.8e-15, "kT = 5 eV": 2.5e-14, "kT = 10 eV": 1.3e-13}, "agreement": "Its first level, at 8.16 eV, is 2% above ωB97M-V's vertical ionisation energy. Its peak is 16% above that on Hartree–Fock's levels, and its rate at kT = 3 eV is 37% above theirs."}, "in_ωB97M-V": {"dipole_moment_D": 1.53, "mean_polarisability_Å³": 15.2}, "atoms_in_ωB97X-D3(BJ)_Å": "Nb 0.000 0.000 0.000; C 0.756 3.885 -0.140; C -0.460 3.085 -0.627; C -1.723 3.512 0.134; C -0.654 3.264 -2.138; N -0.217 1.685 -0.344; H 0.613 4.960 -0.336; H 0.902 3.743 0.942; H 1.667 3.555 -0.661; H -2.589 2.916 -0.193; H -1.942 4.575 -0.051; H -1.588 3.364 1.217; H 0.243 2.932 -2.683; H -1.510 2.667 -2.489; H -0.840 4.322 -2.385; F -0.216 -1.125 -1.513; F 0.008 -0.411 1.853", "run_times": ["ωB97X-D3(BJ) relaxations of a neutral species, with its vibrations, and its single points in four functionals and with spin–orbit coupling, and its ions at that structure, its Hartree–Fock orbitals and its dipole in small fields, in PySCF (17 atoms): 1,463 s on 8 vCPUs (AMD EPYC).", "ωB97X-D3(BJ) single points of a neutral and its cation, with the neutral's Hartree–Fock orbitals and G0W0 levels, in PySCF (17 atoms): 292 s on 8 vCPUs (AMD EPYC)."]}